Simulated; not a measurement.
{"formula": "C12H17Cl2N2O3Re", "space_group": "P1", "property": "refractive index and optical absorption", "method": {"name": "r²SCAN+rVV10 by independent particles, moved to HSE06's gap, without excitons, local fields, phonons or spin–orbit coupling", "program": "dft", "known_error": "In our tests on three crystals of molecules or rare-gas atoms the refractive index was 6 to 9% too high, partly because their relaxed cells are denser than the measured ones."}, "notes": ["If p, d or f levels of Re form a band edge, spin–orbit coupling mixes them, which can brighten a weak or forbidden transition, though not one that parity forbids, and can shrink the spread between polarisations.", "The onsets rest on HSE06's gap, which is too narrow in such crystals, and leave out excitons, which lower a real edge and so take back much of that error, or reverse it. In our two tests, that gap lay 0.3 and 0.4 eV above the measured edge of absorption.", "Coordinates of k are in the reciprocal axes of the conventional cell."], "caution": "Some of these results are doubtful; see the notes after them.", "values": {"refractive_index_at_long_wavelengths": 1.73, "electronic_permittivity": 3.0, "refractive_index_at_589_nm": 1.77, "refractive_index_at_589_nm_by_polarisation": {"at 22° from c": 1.72, "at 29° from a": 1.79, "at 50° from b": 1.8}, "birefringence_at_long_wavelengths": 0.067, "birefringence_at_589_nm": 0.08, "abbe_number": null, "onset_of_direct_absorption_at_1_per_μm_eV": 2.67, "onset_above_band_gap_eV": 0.06, "onset_of_direct_absorption_at_10_per_μm_eV": 5.12, "direct_absorption_at_589_nm_per_μm": 0, "efficiency_of_an_ideal_solar_cell_0.5_μm_thick_by_direct_absorption_percent": 3.6}, "structure": {"cell": {"a": 6.724, "b": 11.093, "c": 11.417, "alpha": 113.72, "beta": 96.63, "gamma": 96.19}, "sites": [["N", "1a", -0.0173, -0.0029, 0.0022], ["N", "1a", 0.0394, 0.3366, 0.6506], ["N", "1a", 0.1209, 0.1945, 0.2467], ["N", "1a", 0.1804, 0.5248, 0.894], ["H", "1a", 0.0767, 0.532, 0.1815], ["H", "1a", 0.0732, 0.6591, 0.1262], ["H", "1a", 0.1233, 0.9299, 0.8431], ["H", "1a", 0.2277, 0.497, 0.496], ["H", "1a", 0.2033, 0.3906, 0.9805], ["H", "1a", 0.3189, 0.7026, 0.3846], ["H", "1a", 0.3067, 0.8207, 0.3168], ["H", "1a", 0.2433, 0.6237, 0.9456], ["H", "1a", 0.2798, 0.0237, 0.4952], ["H", "1a", 0.3704, 0.2884, 0.3924], ["H", "1a", 0.4489, 0.674, 0.1288], ["H", "1a", 0.4434, 0.4292, 0.8791], ["H", "1a", 0.4228, 0.4774, 0.255], ["H", "1a", 0.4157, 0.5255, 0.7888], ["H", "1a", 0.5445, 0.7871, 0.3675], ["H", "1a", 0.4731, 0.2239, 0.6892], ["H", "1a", 0.4924, 0.4413, 0.1011], ["H", "1a", 0.4381, 0.8825, 0.6105], ["H", "1a", 0.5012, 0.0437, 0.7408], ["H", "1a", 0.6482, 0.5653, 0.2413], ["H", "1a", 0.6092, 0.008, 0.5984], ["H", "1a", 0.6989, 0.7247, 0.5671], ["H", "1a", 0.6978, 0.3132, 0.1957], ["H", "1a", 0.6831, 0.8826, 0.7898], ["H", "1a", 0.7325, 0.0177, 0.0964], ["H", "1a", 0.7427, 0.1123, 0.0047], ["H", "1a", 0.7799, 0.2381, 0.5143], ["H", "1a", 0.867, 0.8477, 0.5481], ["H", "1a", 0.8425, 0.1321, 0.8546], ["H", "1a", 0.8788, 0.5072, 0.3992], ["H", "1a", 0.9461, 0.7794, 0.6582], ["H", "1a", 0.9126, 0.8991, 0.9635], ["H", "1a", 0.9214, 0.0291, 0.4095], ["H", "1a", 0.9917, 0.0681, 0.7357], ["Re", "1a", 0.2304, 0.0155, 0.15], ["Re", "1a", 0.9332, 0.516, 0.7489], ["C", "1a", 0.0121, 0.1137, 0.4919], ["C", "1a", 0.0625, 0.0211, 0.8955], ["C", "1a", 0.1159, 0.4695, 0.9854], ["C", "1a", 0.1415, 0.4145, 0.4097], ["C", "1a", 0.151, 0.5766, 0.1245], ["C", "1a", 0.2228, 0.2999, 0.3535], ["C", "1a", 0.2111, 0.1115, 0.5398], ["C", "1a", 0.2294, 0.3335, 0.702], ["C", "1a", 0.2509, 0.1293, 0.9563], ["C", "1a", 0.3871, 0.742, 0.3218], ["C", "1a", 0.3334, 0.4555, 0.8191], ["C", "1a", 0.3202, 0.2222, 0.6462], ["C", "1a", 0.3751, 0.6303, 0.1869], ["C", "1a", 0.49, 0.5219, 0.1955], ["C", "1a", 0.5611, 0.9669, 0.6654], ["C", "1a", 0.7391, 0.923, 0.7241], ["C", "1a", 0.8177, 0.8123, 0.6187], ["C", "1a", 0.8354, 0.0811, 0.0688], ["C", "1a", 0.8458, 0.3121, 0.2434], ["C", "1a", 0.8954, 0.4005, 0.9396], ["C", "1a", 0.9076, 0.0437, 0.8021], ["C", "1a", 0.9375, 0.2007, 0.189], ["C", "1a", 0.9482, 0.4196, 0.3551], ["C", "1a", 0.9313, 0.2284, 0.549], ["O", "1a", 0.0671, 0.9248, 0.1959], ["O", "1a", 0.1043, 0.6076, 0.7086], ["O", "1a", 0.3102, 0.2017, 0.9066], ["O", "1a", 0.3461, 0.1299, 0.0635], ["O", "1a", 0.8071, 0.4048, 0.833], ["O", "1a", 0.8123, 0.3444, 0.9973], ["Cl", "1a", 0.3806, 0.8444, 0.0051], ["Cl", "1a", 0.531, 0.0748, 0.301], ["Cl", "1a", 0.6383, 0.4623, 0.5944], ["Cl", "1a", 0.7838, 0.6886, 0.8932]], "relaxed_in": "r²SCAN+rVV10", "starting_structure": "a measured one from the Crystallography Open Database"}, "ground_state": {"method": "r²SCAN+rVV10", "program": "dft", "energy_above_hull_meV_per_atom": 182, "magnetic_order": "none"}, "notes_on_the_results": {"notes": ["Every transition is moved up by 1.22 eV, which makes the least direct gap 2.62 eV, as in HSE06. That is also its band gap.", "The transition across r²SCAN+rVV10's least direct gap, at the zone-boundary point k = (0.5, 0.5, −0.5), is forbidden or nearly so: its Kane energy 2|p|²/m is under 0.01 eV. No transition at that point up to 3.0 eV higher has a mean Kane energy of 1 eV.", "Some polarisation reaches 1 per μm at 2.66 eV, but from 3.12 to 3.74 eV none does, and only at 4.26 eV do they all. The first polarisation lies at 31° from b and the last at 7° from b, 37° apart. In between, the strongest absorption falls back to 0.00 per μm, at 3.35 eV.", "Up to 10 eV, the mean ε₂, smoothed by 0.1 eV, has peaks of 0.37 at 3.8 eV, 2.9 at 6.0 eV, 2.2 at 6.5 eV and 2.2 at 8.6 eV.", "The mean index rises by 0.0497 from 656 to 486 nm, for an Abbe number of 15.5, which doesn't count, since the crystal absorbs at or near those wavelengths.", "Sunlight (AM1.5G) offers 4.9 mA/cm² above the band gap of 2.62 eV, of which a film 500 nm thick on a mirror, with no reflection at its front, absorbs 1.7. With only the radiative loss of a perfect absorber with that gap, a film's efficiency would be 3.6%.", "A weaker band lies below the main absorption, and the onset at 1 per μm may be either's.", "The remaining notes are on the crystal's structure and ground state.", "The crystal's relaxation moved far from the starting structure.", "Its volume ends 5% smaller than in the measured structure from which it began. The calculation leaves out thermal and zero-point expansion.", "In our tests on crystals of molecules, so narrow a gap in r²SCAN+rVV10 was typically 25 to 40% narrower than HSE06's."]}, "run_times": {"this_property": ["HSE06 single point with band energies (74 atoms, 12 k-points, bands at 4 k-points): 77 s on 32 vCPUs (Intel Xeon).", "r²SCAN+rVV10 single point with independent-particle optics (74 atoms, 36 k-points, 18-point k-mesh for the optics, 314 bands, k·p interpolation between the k-points): 5.1 min on 16 vCPUs (Intel Xeon).", "r²SCAN+rVV10 single point with independent-particle optics (74 atoms, 36 k-points, 1 k-point for the optics, 99 empty bands): 2.3 min on 16 vCPUs (Intel Xeon).", "Together these used 2.7 vCPU-hours."]}}